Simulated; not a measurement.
{"reaction": "TaCl4(SH) → TaCl4 + SH", "what": "Loss of SH from tetrachloro(sulfanyl)tantalum as a radical, in the gas", "ligands": {"SH": "sulfanyl"}, "about": "Each species is calculated as one uncharged molecule in vacuum, in its lowest form found, whatever its form in a real solid, liquid or vapour. Molecules are chosen to fill series, and some have never been made.", "series": ["Loss of X from TaCl4X as a radical, in the gas"], "method": {"program": "The DFT code, in Gaussian basis sets, with all electrons and scalar relativity (X2C).", "structures": "Shapes, conformers and spins were searched with the learned potential OrbMol-v2. The lowest few of each spin were then relaxed in PBE0-D3(BJ), which also gave the harmonic vibrations. That used x2c-TZVPPall on C and H, and the energies' basis on other atoms.", "energies": "Single points on those structures, each with a search for lower electronic states, in x2c-TZVPPall (quadruple zeta from K on) with added diffuse functions, and with no counterpoise correction. Open shells are unrestricted, and so is a singlet where that lowers it. Each species has the spin that is lowest in ωB97M-V, which is the main method. ωB97M(2) is a double hybrid. Its second-order term can fail badly for a partly filled d shell, above all in the first row.", "CCSD(T)": "On restricted Hartree–Fock orbitals, in x2c-TZVPPall, plus MP2's change on going to x2c-QZVPPall with added diffuse functions. Hf to Hg instead have cc-pwCVTZ-PP and cc-pwCVQZ-PP, with core potentials. The valence is correlated, with any shells just under it, and the rest is frozen. It isn't extrapolated to a complete basis.", "thermal_terms": "An ideal gas at 1 bar, of rigid rotors with PBE0-D3(BJ)'s unscaled harmonic vibrations. The entropy of modes under about 100 cm⁻¹ is damped by Grimme's formula. Only one conformer counts, so entropies and free energies of floppy molecules are rough. All the methods share these terms, and the spin–orbit shift.", "charges_and_bond_orders": "Intrinsic charges and spin populations come from the DFT code's own form of intrinsic atomic orbitals, and bond orders are Wiberg–Mayer indices in similar orbitals.", "spin_orbit_coupling": "Its shift is that of self-consistent two-component PBE0, in a triple-zeta basis with spin–orbit core potentials on heavy atoms. A light degenerate radical has its first-order lowering instead, and a free F, Cl or Br atom has its hydride's shift plus that lowering (an atom's from the DFT code's built-in PBE atom)."}, "check_against_measurements": "This reaction counts as unchecked, as the check had too few cases like it. On 30 measured transition metals' bond enthalpies (nearly all to F, Cl or methyl, and none of them to Zr or Hf), ωB97M-V is off by a mean of 18 kJ/mol (4.8%), and passes the marks that were set beforehand.", "check_of_the_search": "Of 139 random reactions that were searched again, with 2.5 times the effort and other random starts, 0 of 263 species and 2 of 32 saddles came out over 4 kJ/mol lower. The largest fall in a barrier was 41 kJ/mol (13%). The reaction enthalpies moved by a mean of 0.1 kJ/mol (0.04%). That leaves out 1 whose repeat hadn't ended.", "products_less_reactants": {"enthalpy_at_298_K_kJ_per_mol": {"ωB97M-V": 265.0, "PBE0-D3(BJ)": 278.0, "r²SCAN-D4": 283.1, "ωB97M(2)": 281.7, "CCSD(T)": 276.2}, "agreement": "The 5 values agree on its sign. They span 18 kJ/mol, or 7% of ωB97M-V's.", "its_parts_kJ_per_mol": {"ωB97M-V electronic energy": 276.6, "spin–orbit shift": -4.8, "PBE0-D3(BJ) zero-point energy": -11.1, "heating to 298 K": 4.3}, "PBE0-D3(BJ)_entropy_at_298_K_J_per_mol_K": 158, "ωB97M-V_Gibbs_energy_at_1_bar_kJ_per_mol": {"298 K": 218, "500 K": 186, "700 K": 155}, "D3(BJ)_dispersion's_part_of_PBE0's_value_kJ_per_mol": 12.8}, "the_broken_bond_in_PBE0-D3(BJ)": {"ligand": "SH", "distances_Å": {"Ta–S": 2.363}, "bond_order": 1.12, "relaxed_force_constant_N_per_m": 223, "ligand's_intrinsic_charge_e": -0.16, "ligand's_Bader_charge_e": -0.39, "electronic_energy_to_part_the_unrelaxed_fragments_kJ_per_mol": 350, "their_relaxation_afterwards_kJ_per_mol": {"the rest": -60, "the ligand": 0}}, "ceilings_on_the_rate": {"method": "A rough ceiling, as no path was searched: the equilibrium constant, times the rate at which the two products would rejoin if every collision of hard spheres 5 Å across did so, and at most kT/h. A barrier to rejoining, a change of spin or the need to line up makes the real rate lower, perhaps by powers of ten. It's the forward rate alone, in the high-pressure limit, so a small molecule at a reactor's pressure can be far slower, and a surface far faster. The rates aren't checked against measurements, and an error of 10 kJ/mol changes one 8-fold at 300 °C. The methods share their entropies, whose error can be tenfold too, and isn't in the spread.", "200 °C": {"log10_of_the_rate_per_s": {"ωB97M-V": -11.2, "PBE0-D3(BJ)": -12.6, "r²SCAN-D4": -13.2, "ωB97M(2)": -13.0, "CCSD(T)": -12.4}, "spread_across_methods_in_powers_of_ten": 2.0, "in_ωB97M-V": {"set_by": "the products' parting", "ΔH_kJ_per_mol": 264, "log10_of_the_prefactor_of_exp(−ΔH/RT)_per_s": 18.0}}, "300 °C": {"log10_of_the_rate_per_s": {"ωB97M-V": -6.1, "PBE0-D3(BJ)": -7.3, "r²SCAN-D4": -7.8, "ωB97M(2)": -7.7, "CCSD(T)": -7.2}, "spread_across_methods_in_powers_of_ten": 1.7, "in_ωB97M-V": {"set_by": "the products' parting", "ΔH_kJ_per_mol": 264, "log10_of_the_prefactor_of_exp(−ΔH/RT)_per_s": 17.9}}, "400 °C": {"log10_of_the_rate_per_s": {"ωB97M-V": -2.6, "PBE0-D3(BJ)": -3.6, "r²SCAN-D4": -4.0, "ωB97M(2)": -3.9, "CCSD(T)": -3.5}, "spread_across_methods_in_powers_of_ten": 1.4, "in_ωB97M-V": {"set_by": "the products' parting", "ΔH_kJ_per_mol": 263, "log10_of_the_prefactor_of_exp(−ΔH/RT)_per_s": 17.8}}}, "species": [{"species": "TaCl4(SH)", "name": "tetrachloro(sulfanyl)tantalum", "formula": "HCl4STa", "spin": "singlet", "starts_relaxed": {"by the learned potential": 24, "by DFT, until clearly higher": 3}, "in_PBE0-D3(BJ)": {"bonds_to_the_centre": [{"ligand": "Cl", "count": 2, "distances_Å": {"Ta–Cl": 2.305}, "bond_order": 0.98, "relaxed_force_constant_N_per_m": 231, "ligand's_intrinsic_charge_e": -0.28}, {"ligand": "Cl", "count": 2, "distances_Å": {"Ta–Cl": 2.266}, "bond_order": 1.04, "relaxed_force_constant_N_per_m": 257, "ligand's_intrinsic_charge_e": -0.25}, {"ligand": "SH", "count": 1, "distances_Å": {"Ta–S": 2.363}, "bond_order": 1.12, "relaxed_force_constant_N_per_m": 223, "ligand's_intrinsic_charge_e": -0.16}], "angles_degrees": {"Cl–Ta–Cl": [93, 119, 169], "Cl–Ta–S": [81, 88, 120]}, "centre's_charge_e": {"intrinsic": 1.24, "Bader": 2.52}, "dipole_moment_D": 0.65, "highest_filled_level_eV": -8.38, "orbital_gap_eV": 4.73, "zero_point_energy_kJ_per_mol": 39.9, "entropy_at_298_K_J_per_mol_K": 420, "strongest_harmonic_infrared_bands_[cm⁻¹,km/mol]": [[151, 8], [370, 160], [396, 87], [408, 96], [722, 7]], "atoms_Å": "Ta 0.000 0.000 0.000; Cl 1.120 0.560 -1.936; Cl 1.856 -0.890 0.947; Cl -1.200 -0.139 1.967; Cl -1.441 -1.362 -1.097; S -0.357 2.336 0.039; H -1.073 2.422 1.172"}}, {"species": "TaCl4", "name": "tantalum tetrachloride", "formula": "Cl4Ta", "spin": "doublet", "⟨S²⟩_in_ωB97M-V": 0.752, "starts_relaxed": {"by the learned potential": 16, "by DFT, until clearly higher": 5}, "in_PBE0-D3(BJ)": {"bonds_to_the_centre": [{"ligand": "Cl", "count": 4, "distances_Å": {"Ta–Cl": 2.266}, "bond_order": 1.06, "relaxed_force_constant_N_per_m": 278, "ligand's_intrinsic_charge_e": -0.29}], "angles_degrees": {"Cl–Ta–Cl": [103, 124]}, "centre's_charge_e": {"intrinsic": 1.15, "Bader": 2.23}, "centre's_intrinsic_spin_population": 0.91, "dipole_moment_D": 0.0, "highest_filled_level_eV": -5.84, "orbital_gap_eV": 2.72, "zero_point_energy_kJ_per_mol": 12.6, "entropy_at_298_K_J_per_mol_K": 382, "strongest_harmonic_infrared_bands_[cm⁻¹,km/mol]": [[107, 7], [392, 58], [406, 204]], "atoms_Å": "Ta 0.000 0.000 0.000; Cl 0.661 -1.938 -0.971; Cl 1.082 1.975 -0.246; Cl 0.254 -0.437 2.209; Cl -1.998 0.399 -0.992"}}, {"species": "SH", "name": "sulfanyl radical", "formula": "HS", "smiles": "[SH]", "spin": "doublet", "⟨S²⟩_in_ωB97M-V": 0.753}], "run_times": ["search over shapes, conformers and spins, with the learned potential OrbMol-v2, 3 runs (2 to 7 atoms): 11 to 55 s each on 4 vCPUs (AMD EPYC).", "PBE0-D3(BJ) relaxations and vibrations, in the DFT code (7 atoms): 494 s on 8 vCPUs (AMD EPYC).", "single points in four functionals, with PBE0's charges and bond orders, in the DFT code (7 atoms): 104 s on 8 vCPUs (AMD EPYC).", "PBE0-D3(BJ) relaxations and vibrations, in the DFT code, 2 runs (2 to 5 atoms): 5 to 1,761 s each on 4 vCPUs (AMD EPYC).", "single points in four functionals, with PBE0's charges and bond orders, in the DFT code, 2 runs (2 to 5 atoms): 8 to 140 s each on 4 vCPUs (AMD EPYC).", "PBE0 single points without and with spin–orbit coupling, in the DFT code, 3 runs (2 to 7 atoms): 4 to 47 s each on 4 vCPUs (AMD EPYC).", "CCSD(T) in a triple-zeta basis, and MP2 in a quadruple-zeta one, in the DFT code, 2 runs (5 to 7 atoms): 103 to 214 s each on 16 vCPUs (AMD EPYC).", "CCSD(T) in a triple-zeta basis, and MP2 in a quadruple-zeta one, in the DFT code (2 atoms): 4 s on 4 vCPUs (AMD EPYC).", "PBE0-D3(BJ) single points of the two unrelaxed fragments, in the DFT code (5 atoms): 21 s on 4 vCPUs (AMD EPYC)."]}